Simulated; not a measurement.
{"formula": "VCrRuAl", "space_group": "F-43m", "property": "plasma frequency and Fermi velocity", "method": {"name": "r²SCAN", "program": "The DFT code and BoltzTraP2 26.3.1", "known_error": "In our tests on 28 metals, its plasma frequencies missed the measured ones by 13% in the median and were mostly too high, most of all in the magnets Fe and FeSn, at 1.7 and 2.6 times the measured."}, "notes": ["BoltzTraP2 interpolated the bands from 145 irreducible k-points. The sums over the Fermi surface are at 300 K, without spin–orbit coupling. The plasma frequency is Drude's, unscreened. All electrons are taken to have one mean free path λ, which isn't calculated. Correlations that make electrons heavier are left out.", "These are the figures of the magnetic order that is given, and can change much with that order.", "The remaining notes are on the crystal's structure and ground state.", "r²SCAN puts the magnetic metals Cr, Fe and Co too low in energy beside many of their compounds, so one that has been made can seem unstable, most of all where that element is among its competing phases.", "r²SCAN can give a metal moments that are too large, or that the real one lacks, and can choose the wrong order."], "values": {"plasma_frequency_eV": 3.29, "rms_fermi_velocity_1e5_m_per_s": 3.08, "resistivity_times_mean_free_path_1e-16_ohm_m2": 15.7, "spin_polarisation_of_current_percent": -100}, "structure": {"cell": {"a": 5.993}, "sites": [["V", "4a", 0, 0, 0], ["Cr", "4c", 0.25, 0.25, 0.25], ["Ru", "4d", 0.75, 0.75, 0.75], ["Al", "4b", 0.5, 0.5, 0.5]], "relaxed_in": "r²SCAN", "starting_structure": "a calculated one from the Open Quantum Materials Database"}, "ground_state": {"method": "r²SCAN", "program": "dft", "energy_above_hull_meV_per_atom": 34, "magnetic_order": "ferrimagnetic"}, "notes_on_the_results": {"notes": ["The mean plasma frequency is 0.11 eV for the majority spin and 3.29 eV for the minority spin, which add in squares. In these sums the two spins have 0.00 and 0.59 states per eV and atom. With one relaxation time, the current's spin polarisation is 100%, in favour of the minority spin."]}, "run_times": {"this_property": ["r²SCAN single point with band energies, 3 runs (4 atoms, 16×16×16 k-mesh, spin-polarised): from 17 s (bands at 56 k-points) to 34 s (bands at 320 k-points) on 4 vCPUs (AMD EPYC), summing to 70 s.", "BoltzTraP2, band interpolation and Boltzmann transport, 2 runs (4 atoms, 7 bands): 7 s (145 irreducible k-points) and 8 s (56 irreducible k-points) on 4 vCPUs (AMD EPYC).", "Together these used 5.7 vCPU-minutes."]}}